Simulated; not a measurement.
{"formula": "Cd2NpMoO8", "space_group": "Cmmm", "property": "Mössbauer parameters", "of": {"nucleus": "237Np"}, "method": {"name": "r²SCAN", "program": "dft", "known_error": "In our tests its isomer shifts missed 6 measured ones by 6 mm/s on average, of a range of 92."}, "notes": ["The parameters are for atoms at rest. They are calculated with harder PAW data than usual. Velocities are for the γ ray of 59.54 keV. They are calculated without the U, on the structure and in the magnetic order that r²SCAN+U gave. The coupling is eQVzz, for the ground level's tabulated quadrupole moment Q of +3886 mb (Stone, IAEA, INDC(NDS)-0833, 2021).", "The isomer shift is against NpAl₂, from the density at the nucleus by a straight line that is fitted to the measured shifts of 6 sites. So few sites, of which only one is in a metal, make the known error itself unsure. The one of Np(VI) was missed by 16 mm/s when it was left out of the fit. We haven't compared this nucleus's calculated couplings with measured ones.", "Spin–orbit coupling is left out, which can move the gradients at and beside Np. In our tests it moved some heavy elements' by next to nothing, and Bi's in Bi₂Se₃ by over half.", "The gradients are those of the magnetic state, whose order, uneven filling of the orbitals or slight distortion can give a site a gradient or an asymmetry that the structure's symmetry forbids.", "The remaining notes are on the crystal's structure and ground state.", "The ground state's moments on neptunium are the spins alone, without the orbital moments that spin–orbit coupling brings. The real moments on neptunium, and their order, may be quite different, or they may vanish.", "With spin–orbit coupling a gap in r²SCAN+U is usually too narrow, so it needn't be nearer the real one than the gap without.", "r²SCAN+U can choose the wrong magnetic order, or give one to a crystal that really has none."], "caution": "The crystal's structure or ground state is in some doubt; see the notes after the results.", "values": {"sites": {"Np": {"isomer_shift_mm_per_s": -54, "quadrupole_coupling_mm_per_s": null}}}, "structure": {"cell": {"a": 6.864, "b": 7.146, "c": 6.528}, "sites": [["Cd", "4k", 0, 0, 0.2618], ["Np", "2b", 0.5, 0, 0], ["Mo", "2c", 0.5, 0, 0.5], ["O", "4g", 0.2213, 0, 0], ["O", "4h", 0.2307, 0, 0.5], ["O", "8n", 0, 0.3233, 0.2689]], "relaxed_in": "r²SCAN+U (U = 1 eV on Np and 2.7 eV on Mo)", "starting_structure": "a calculated one from the Alexandria database"}, "ground_state": {"method": "r²SCAN+U", "program": "dft", "energy_above_hull_meV_per_atom": 78, "magnetic_order": "antiferromagnetic"}, "notes_on_the_results": {"notes": ["At Np the calculation gives a quadrupole coupling eQVzz of −133.51 mm/s, from Vzz = −68.2 along c and η = 0.35, with Vzz in 10²¹ V/m².", "No quadrupole coupling is given as a value, since the f shell may be partly filled, and this calculation can't be relied on for which of its orbitals are filled.", "No hyperfine field is given, since at Np it usually comes mostly from the 5f electrons' orbital moment, which needs spin–orbit coupling.", "The remaining notes are on the crystal's structure and ground state.", "The electrons with a U may settle in several states, and this is the lowest that a search found in this cell."]}, "run_times": {"this_property": ["r²SCAN single point, 2 runs (24 atoms, spin-polarised): 18 s (36 k-points) and 34 s (120 k-points) on 16 vCPUs (Intel Xeon).", "r²SCAN single point with electric field gradients (24 atoms, 120 k-points, spin-polarised, 800 eV cutoff): 1.7 min on 16 vCPUs (Intel Xeon).", "Together these used 41 vCPU-minutes."]}}